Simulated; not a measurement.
{"formula": "KLiAg2I4", "space_group": "I222", "property": "relaxed structure and formation energy", "method": {"name": "r²SCAN+rVV10", "program": "our DFT code"}, "notes": ["A learned potential took the relaxation's first steps, and DFT finished it. No distortion of lower symmetry was looked for, except any that an order of spins or orbitals brings, so the crystal may be unstable against one.", "The values with spin–orbit coupling rest on a further run, with no atom moved. All the others leave it out. In our tests on six compounds, our DFT code and VASP differed by 0.01 eV per atom on average in the coupling's effect on the formation energy.", "The hull is built from a list of measured and predicted phases of these elements, in the same method. Most of those were relaxed by a learned potential and then loosely by DFT, which in a few left the potential's cell as it was.", "In our tests the cohesive energies of 22 transition metals missed by 0.4 eV per atom on average, and a compound carries its elements' errors in proportion.", "The formation energy is relative to bcc K, bcc Li, fcc Ag and solid I₂.", "Our list of phases has no other structure of this formula, so none was compared.", "r²SCAN+rVV10 puts Cu's and Ag's filled d levels too high, so such a compound's gap is typically 1 to 2 eV too narrow, and can close."], "values": {"formation_energy_eV_per_atom": -0.865, "energy_above_hull_meV_per_atom": 34, "cohesive_energy_eV_per_atom": 2.7, "band_gap_eV": 1.7, "gap_is_direct": false, "least_direct_gap_eV": 2.72, "density_g_per_cm3": 4.73, "volume_Å3_per_atom": 33.78, "magnetic_order": "none", "formation_energy_with_spin_orbit_eV_per_atom": -0.851, "band_gap_with_spin_orbit_eV": 1.66, "least_direct_gap_with_spin_orbit_eV": 2.67, "dimensions_of_bonding": 3, "is_polar": false, "nearest_neighbours_Å": {"Ag–I": 2.72, "Li–I": 2.74, "K–I": 3.56}, "neighbours": {"K": "8 I (4 at 3.56 and 4 at 3.73 Å) [KI₈ triangular dodecahedron]", "Li": "4 I at 2.74 Å [LiI₄ tetrahedron, angles 106 to 117°]", "Ag": "4 I (2 at 2.72 and 2 at 3.28 Å) and 1 Ag at 2.90 Å [AgI₄, with angles of 88, 93, 127 and 179°]", "I": "2 Ag at 2.72 and 3.28 Å, 1 Li at 2.74 Å and 2 K at 3.56 and 3.73 Å"}, "lowest_mixture_of_other_formulas": [{"formula": "AgI", "space_group": "P6_3mc", "share_of_atoms": 0.375, "formation_energy_eV_per_atom": -0.269, "structure_is_from": "the Materials Project"}, {"formula": "K2AgI3", "space_group": "Pnma", "share_of_atoms": 0.375, "formation_energy_eV_per_atom": -1.221, "structure_is_from": "the Materials Project"}, {"formula": "LiI", "space_group": "Fm-3m", "share_of_atoms": 0.25, "formation_energy_eV_per_atom": -1.365, "structure_is_from": "the Materials Project"}], "energy_above_that_mixture_meV_per_atom": 34}, "structure": {"cell": {"a": 7.641, "b": 8.124, "c": 8.707}, "sites": [["K", "2a", 0, 0, 0], ["Li", "2c", 0, 0, 0.5], ["Ag", "4j", 0, 0.5, 0.1667], ["I", "8k", 0.2164, 0.2016, 0.3348]], "relaxed_in": "r²SCAN+rVV10", "before_relaxation": {"source": "a calculated one from the Alexandria database", "space_group": "I222", "cell": {"a": 7.682, "b": 8.478, "c": 9.178}, "sites": [["K", "2a", 0, 0, 0], ["Li", "2c", 0, 0, 0.5], ["Ag", "4j", 0, 0.5, 0.1632], ["I", "8k", 0.2181, 0.1905, 0.3332]]}}, "notes_on_the_results": {"notes": ["Through its 4 I, Li shares corners with 8 Ag. Through its 4 I, Ag shares corners with 4 Li and 4 Ag (Ag–I–Ag 148°). That count leaves out K.", "No moments survive from a start with parallel spins.", "The band gap is indirect, from the zone-boundary point k = (0, 0, 1) to Γ. The least direct gap lies at a point near k = (0, 0, 0.56). Here k is in the reciprocal axes of the conventional cell."], "on_the_method": {"known_error": "On compounds with a large volume per atom in our tests, it missed measured formation enthalpies by 0.06 eV per atom and volumes by 1.7% on average. Its competing phases and elements may have used any of our builds. Put on one zero, their energies agreed within 0.13 meV per atom in nine of ten, but about one magnetic run in fifty ended in another state."}}, "run_times": {"relaxation_and_ground_state": ["The learned potential PET-MAD, first guess at the structure, which DFT may not use (8 atoms): 14 s on 4 vCPUs (Intel Xeon).", "Our DFT code, r²SCAN+rVV10 single point, 3 runs (8 atoms): from 8 s (3×3×3 k-mesh) to 20 s (192 k-points) on 4 vCPUs (Intel Xeon), summing to 42 s.", "Our DFT code, r²SCAN+rVV10 relaxation (8 atoms, 32 k-points, 7 steps): 23 s on 4 vCPUs (Intel Xeon).", "Our DFT code, r²SCAN+rVV10 single point with band energies, 2 runs (8 atoms, 32 k-points): 12 s (bands at 15 k-points) and 14 s (bands at 54 k-points) on 4 vCPUs.", "Our DFT code, r²SCAN+rVV10+SOC single point with band energies (8 atoms, 3×3×3 k-mesh, bands at 12 k-points): 11 s on 16 vCPUs (Intel Xeon).", "Together these used 9.9 vCPU-minutes."]}}